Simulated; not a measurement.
{"series": "Permittivity and gap: Ruddlesden–Popper Caₙ₊₁SnₙO₃ₙ₊₁, stress-free", "what_changes": "n", "about": "These values are gathered from the members' own records, and the series may have further members that aren't given here. A pair of members is compared in the methods that have both. The methods disagree on it if two put it in opposite orders, each by more than any stated margin, and it's otherwise too close to tell if one is within that margin. Signs are counted likewise. A percentage is null where the mean size is within the margin. Agreement between methods doesn't show that they're right.", "quantities": [{"quantity": "1000 over the mean static permittivity", "methods_and_checks": ["DFT in VASP at 0 K, in small ordered cells, from structures that the learned potential PET-MAD proposed. Each functional has its own relaxations. A ferroelectric cell's permittivity is that of one frozen domain. So a dopant or strain that makes it more polar can lower it here, and yet raise it at room temperature, by bringing the Curie point nearer. No such permittivity has a check against measurements. Of the checks against measurements that bear on such cells, r²SCAN+rVV10 passed 2 and missed none, as the members' records say."], "members": [{"member": "1", "r²SCAN+rVV10": 80.8, "PBEsol": 75.0, "LDA": 79.1}, {"member": "2", "note": "By formal charges, its ions' shifts give a polarisation in µC/cm² of 11.7 in r²SCAN+rVV10, 12.4 in PBEsol and 12.8 in the LDA.", "r²SCAN+rVV10": 73.6, "PBEsol": 67.3, "LDA": 71.2}, {"member": "3", "note": "Its own record lists a doubt.", "r²SCAN+rVV10": 71.1, "PBEsol": 65.0, "LDA": 69.1}, {"member": "4", "note": "By formal charges, its ions' shifts give a polarisation in µC/cm² of 6.4 in r²SCAN+rVV10, 6.8 in PBEsol and 7 in the LDA.", "r²SCAN+rVV10": 68.6, "PBEsol": 61.7, "LDA": 65.6}, {"member": "∞, the perovskite", "r²SCAN+rVV10": 61.7, "PBEsol": 53.8, "LDA": 57.5}], "agreement": {"margin": 0.7, "all methods": {"on_each_member's_sign": {"agree": 5, "disagree": 0}, "on_each_pair's_order": {"agree": 10, "disagree": 0}}, "PBEsol against r²SCAN+rVV10": {"on_each_member's_sign": {"agree": 5, "disagree": 0}, "on_each_pair's_order": {"agree": 10, "disagree": 0}, "mean_difference": -6.6, "mean_absolute_difference_as_percent_of_the_mean_size": 9.3, "mean_absolute_difference_in_changes_between_members_as_percent_of_their_mean_size": 11.6}, "LDA against r²SCAN+rVV10": {"on_each_member's_sign": {"agree": 5, "disagree": 0}, "on_each_pair's_order": {"agree": 10, "disagree": 0}, "mean_difference": -2.66, "mean_absolute_difference_as_percent_of_the_mean_size": 3.7, "mean_absolute_difference_in_changes_between_members_as_percent_of_their_mean_size": 13.9}}}, {"quantity": "the permittivity between fields of ±1 MV/cm along the most polarisable axis", "methods_and_checks": ["DFT in VASP at 0 K, in small ordered cells, from structures that the learned potential PET-MAD proposed. Each functional has its own relaxations. For such cells it has no check against measurements."], "members": [{"member": "1", "r²SCAN+rVV10": 13.1, "PBEsol": 14.0, "LDA": 13.2}, {"member": "2", "r²SCAN+rVV10": 13.4, "PBEsol": 15.1, "LDA": 14.4}, {"member": "3", "note": "Its own record lists a doubt.", "r²SCAN+rVV10": 14.6, "PBEsol": 16.6, "LDA": 15.7}, {"member": "4", "r²SCAN+rVV10": 15.9, "PBEsol": 18.5, "LDA": 17.5}, {"member": "∞, the perovskite", "r²SCAN+rVV10": 20.3, "PBEsol": 25.5, "LDA": 23.4}], "agreement": {"margin": 0.6, "all methods": {"on_each_member's_sign": {"agree": 5, "disagree": 0}, "on_each_pair's_order": {"agree": 9, "disagree": 0, "too_close_to_tell": 1}}, "PBEsol against r²SCAN+rVV10": {"on_each_member's_sign": {"agree": 5, "disagree": 0}, "on_each_pair's_order": {"agree": 9, "disagree": 0, "too_close_to_tell": 1}, "mean_difference": 2.48, "mean_absolute_difference_as_percent_of_the_mean_size": 16.0, "mean_absolute_difference_in_changes_between_members_as_percent_of_their_mean_size": 56.2}, "LDA against r²SCAN+rVV10": {"on_each_member's_sign": {"agree": 5, "disagree": 0}, "on_each_pair's_order": {"agree": 9, "disagree": 0, "too_close_to_tell": 1}, "mean_difference": 1.38, "mean_absolute_difference_as_percent_of_the_mean_size": 8.9, "mean_absolute_difference_in_changes_between_members_as_percent_of_their_mean_size": 39.1}}}, {"quantity": "the gap, in eV", "methods_and_checks": ["DFT in VASP at 0 K, in small ordered cells, from structures that the learned potential PET-MAD proposed. Each functional has its own relaxations, but for the hybrids and any G₀W₀, which are on the r²SCAN+rVV10 structures. Of the checks against measurements that bear on such cells, HSE06 passed 1 and missed none, as the members' records say."], "members": [{"member": "1", "r²SCAN+rVV10": 3.78, "PBEsol": 3.07, "LDA": 3.28, "HSE06": 4.85, "dielectric-dependent hybrid": 5.62}, {"member": "2", "r²SCAN+rVV10": 3.53, "PBEsol": 2.79, "LDA": 3.03, "HSE06": 4.55, "dielectric-dependent hybrid": 5.23}, {"member": "3", "note": "Its own record lists a doubt.", "r²SCAN+rVV10": 3.41, "PBEsol": 2.68, "LDA": 2.93, "HSE06": 4.4, "dielectric-dependent hybrid": 5.05}, {"member": "4", "r²SCAN+rVV10": 3.36, "PBEsol": 2.64, "LDA": 2.9, "HSE06": 4.35, "dielectric-dependent hybrid": 4.95}, {"member": "∞, the perovskite", "r²SCAN+rVV10": 3.3, "PBEsol": 2.6, "LDA": 2.86, "HSE06": 4.28, "dielectric-dependent hybrid": 4.84}], "agreement": {"margin": 0.02, "all methods": {"on_each_member's_sign": {"agree": 5, "disagree": 0}, "on_each_pair's_order": {"agree": 10, "disagree": 0}}, "PBEsol against r²SCAN+rVV10": {"on_each_member's_sign": {"agree": 5, "disagree": 0}, "on_each_pair's_order": {"agree": 10, "disagree": 0}, "mean_difference": -0.72, "mean_absolute_difference_as_percent_of_the_mean_size": 20.7, "mean_absolute_difference_in_changes_between_members_as_percent_of_their_mean_size": 8.8}, "LDA against r²SCAN+rVV10": {"on_each_member's_sign": {"agree": 5, "disagree": 0}, "on_each_pair's_order": {"agree": 10, "disagree": 0}, "mean_difference": -0.476, "mean_absolute_difference_as_percent_of_the_mean_size": 13.7, "mean_absolute_difference_in_changes_between_members_as_percent_of_their_mean_size": 14.2}, "HSE06 against r²SCAN+rVV10": {"on_each_member's_sign": {"agree": 5, "disagree": 0}, "on_each_pair's_order": {"agree": 10, "disagree": 0}, "mean_difference": 1.01, "mean_absolute_difference_as_percent_of_the_mean_size": 29.1, "mean_absolute_difference_in_changes_between_members_as_percent_of_their_mean_size": 18.6}, "dielectric-dependent hybrid against r²SCAN+rVV10": {"on_each_member's_sign": {"agree": 5, "disagree": 0}, "on_each_pair's_order": {"agree": 10, "disagree": 0}, "mean_difference": 1.66, "mean_absolute_difference_as_percent_of_the_mean_size": 47.8, "mean_absolute_difference_in_changes_between_members_as_percent_of_their_mean_size": 62.8}}}]}